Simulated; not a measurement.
{"formula": "GdYAg2O4", "space_group": "P-3m1", "property": "altermagnetism and spin splitting", "method": {"name": "r²SCAN", "program": "dft", "known_error": "Its classing of a given order agreed with a second analysis for all 137 antiferromagnets in our tests, so it is as sure as the calculated order and structure."}, "notes": ["These values belong to the calculated collinear order, which may well not be the real one, and another order would have others.", "The remaining notes are on the crystal's structure and ground state.", "The gap in r²SCAN is typically 20 to 30% too narrow, by our tests.", "r²SCAN can choose the wrong magnetic order, or give one to a crystal that really has none."], "structure": {"cell": {"a": 3.542, "c": 12.411}, "sites": [["Ag", "2d", "1/3", "2/3", 0.2517], ["Gd", "1a", 0, 0, 0], ["Y", "1b", 0, 0, 0.5], ["O", "2d", "1/3", "2/3", 0.0861], ["O", "2d", "1/3", "2/3", 0.4174]], "relaxed_in": "r²SCAN", "starting_structure": "a calculated one from the Open Quantum Materials Database"}, "values": {"is_altermagnet": false, "largest_spin_moment_within_a_sphere_μB": 6.85}, "ground_state": {"method": "r²SCAN", "program": "dft", "energy_above_hull_meV_per_atom": 4, "magnetic_order": "antiferromagnetic"}, "notes_on_the_results": {"notes": ["In the calculated order, spins are opposed in 2/3 of the Gd–Gd pairs at 3.54 Å. The real crystal's pattern can be another.", "It isn't an altermagnet, since a translation takes one spin's atoms to the other's, which makes the two spins' bands the same at every k-point. None of the orders that were searched is one."]}}